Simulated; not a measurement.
{"formula": "MgSnO3", "space_group": "I4/mcm", "property": "Mössbauer parameters", "of": {"nucleus": "119Sn"}, "method": {"name": "r²SCAN", "program": "dft", "known_error": "In our tests its isomer shifts missed 27 measured ones by 0.12 mm/s on average, and its splittings were typically a quarter off, and too large for tin(II)."}, "notes": ["The parameters are for atoms at rest. Velocities are for the γ ray of 23.87 keV. The splitting has the sign of eQVzz, for the excited level's tabulated quadrupole moment Q of −132 mb (Stone, IAEA, INDC(NDS)-0833, 2021).", "The isomer shift is against CaSnO₃ or SnO₂, from the density at the nucleus by a straight line that is fitted to the measured shifts of 27 sites. How well it ranks similar crystals hasn't been tested.", "Spin–orbit coupling is left out, which can move the gradients at and beside Sn. In our tests it moved some heavy elements' by next to nothing, and Bi's in Bi₂Se₃ by over half.", "The remaining notes are on the crystal's structure and ground state.", "The gap of an oxide of Zn, Cd, In or tetravalent Sn in r²SCAN is often half the real one."], "values": {"sites": {"Sn": {"isomer_shift_mm_per_s": -0.04, "quadrupole_splitting_mm_per_s": 0.49, "Vzz_1e21_V_per_m2": -5.97, "asymmetry": 0, "Vzz_axis": "along c (towards a neighbouring O)"}}}, "structure": {"cell": {"a": 5.491, "c": 7.815}, "sites": [["Mg", "4b", 0, 0.5, 0.25], ["Sn", "4c", 0, 0, 0], ["O", "4a", 0, 0, 0.25], ["O", "8h", 0.1615, 0.6615, 0]], "relaxed_in": "r²SCAN", "starting_structure": "a guess, made by putting other elements into another crystal's structure, and relaxing or resizing it with learned potentials"}, "ground_state": {"method": "r²SCAN", "program": "dft", "energy_above_hull_meV_per_atom": 369, "magnetic_order": "none"}, "notes_on_the_results": {"notes": ["By Löwdin's projections, Sn's valence shell holds 0.79 s and 1.61 p electrons, of which the p orbital along the axis of Vzz holds 0.53 electrons, and the two across it 0.54 each on average. These counts move charge from anions to cations, so they compare only between sites with like neighbours, and to about 0.03 electron. In our tests an imbalance of under 0.2 electron followed the gradient poorly. In a few test crystals an s electron was worth about +3.6 mm/s of shift, and a p electron −0.4.", "The remaining notes are on the crystal's structure and ground state.", "Another structure of this formula, one from the Materials Project in space group R-3, lies 360 meV per atom below the crystal."]}, "run_times": {"this_property": ["r²SCAN single point with electric field gradients (10 atoms, 7×7×7 k-mesh): 6 s on 4 vCPUs (AMD EPYC).", "r²SCAN single point (10 atoms, 7×7×7 k-mesh): 7 s on 4 vCPUs (AMD EPYC).", "Together these used 52 vCPU-seconds."]}}